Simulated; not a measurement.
{"formula": "C4H4N6S4Zn", "space_group": "P2_12_12_1", "property": "orbital make-up of the electronic states", "method": {"name": "r²SCAN+rVV10, with Löwdin's projections of the states", "program": "our DFT code", "known_error": "In our tests on 61 crystals, our DFT code and VASP agreed within 0.05 eV on a centre and 1 point on a share nine times in ten, but another choice of orbitals often changes a share by 10 to 60% of itself, and typically moves a centre by 0.1 eV, or by 0.3 for an early metal's d and 0.7 for a metal's p."}, "notes": ["Our DFT code projects the states on free atoms' orbitals, made orthogonal by Löwdin's method, and our own script averages over energy, so counts and shares are approximate.", "A shell's centre is the mean energy of the middle 80% of its filled states, over all its element's atoms, and its marks are the means around their 10% and 90% points. Its count includes its share of the bonds, so a formally empty shell has one too.", "In our tests against measurement (in arXiv:1505.05245 and arXiv:2007.11150), r²SCAN put the d states of Zn and Cd 1.6 to 3.2 eV too high.", "Energies are from the valence-band top, and states are counted down to −12 eV, or −17 for Zn 3d. A shell may have gaps between its marks, so its centre is a mean and needn't be a level. Weight in a distant band can pull a mark far out, and the centre too.", "The shares of the highest filled and the lowest empty state are means over any states that are degenerate with them. Those within 0.3 eV can differ, since a flatter band nearby can outweigh that state.", "The rest of the states lies in shells that aren't named, such as most elements' outer s, or in no orbital, as between the atoms. Most metals' empty p shells aren't projected on, so their neighbours' counts and shares take in part of that weight.", "The remaining notes are on the crystal's structure and ground state.", "The gap in r²SCAN+rVV10 is typically 20 to 30% too narrow, by our tests."], "caution": "Some of these results are doubtful; see the notes after them.", "structure": {"cell": {"a": 8.119, "b": 11.028, "c": 11.093}, "sites": [["Zn", "4a", 0.115, 0.1231, 0.1412], ["C", "4a", 0.0536, 0.392, 0.1042], ["C", "4a", 0.1535, 0.0865, 0.6042], ["C", "4a", 0.1893, 0.5589, 0.2074], ["C", "4a", 0.2449, 0.8533, 0.9085], ["N", "4a", 0.0398, 0.5326, 0.2477], ["N", "4a", 0.0357, 0.9386, 0.3107], ["N", "4a", 0.0792, 0.0711, 0.7103], ["N", "4a", 0.1638, 0.9443, 0.9533], ["N", "4a", 0.2218, 0.9797, 0.0635], ["N", "4a", 0.2177, 0.3523, 0.7528], ["H", "4a", -0.0089, 0.1321, 0.7332], ["H", "4a", 0.1399, 0.0301, 0.7791], ["H", "4a", 0.0937, 0.3531, 0.7411], ["H", "4a", 0.2401, 0.6923, 0.3268], ["S", "4a", -0.0007, 0.2664, 0.0181], ["S", "4a", 0.0961, 0.198, 0.502], ["S", "4a", 0.2009, 0.7839, 0.7729], ["S", "4a", 0.2447, 0.4674, 0.0868]], "relaxed_in": "r²SCAN+rVV10", "starting_structure": "a measured one from the Crystallography Open Database"}, "values": {"filled_shells": {"Zn 3d": {"electrons_per_atom": 10.0, "centre_eV": -5.72, "lower_mark_eV": -6.6, "upper_mark_eV": -4.3}, "C 2p": {"electrons_per_atom": 2.1, "centre_eV": -5.8, "lower_mark_eV": -9.9, "upper_mark_eV": -1.9}, "N 2p": {"electrons_per_atom": 3.7, "centre_eV": -5.21, "lower_mark_eV": -10.3, "upper_mark_eV": -0.9}, "H 1s": {"electrons_per_atom": 0.5, "centre_eV": -8.25, "lower_mark_eV": -10.6, "upper_mark_eV": -5.3}, "S 3p": {"electrons_per_atom": 4.2, "centre_eV": -2.91, "lower_mark_eV": -7.1, "upper_mark_eV": -0.5}}, "shares_within_0.3_eV_of_the_valence_band_top_percent": {"N 2p": 45, "S 3p": 38, "C 2p": 11, "Zn 3d": 1, "the rest": 4}, "shares_within_0.3_eV_of_the_conduction_band_bottom_percent": {"C 2p": 43, "N 2p": 22, "S 3p": 18, "H 1s": 1, "the rest": 16}, "shares_of_the_highest_filled_state_percent": {"N 2p": 45, "S 3p": 40, "C 2p": 11, "Zn 3d": 2, "the rest": 3}, "shares_of_the_lowest_empty_state_percent": {"C 2p": 42, "N 2p": 21, "S 3p": 18, "H 1s": 2, "the rest": 17}}, "ground_state": {"method": "r²SCAN+rVV10", "program": "our DFT code", "energy_above_hull_meV_per_atom": 215, "magnetic_order": "none"}, "notes_on_the_results": {"notes": ["What a shell has below the lowest energy that is counted, as in the 2s bands of N, O and F, is left out, so its count can be short. That limit may run through a band here, so the marks and centres of N 2p and H 1s may depend on it."]}, "run_times": {"this_property": ["Our DFT code, r²SCAN+rVV10 single point with density of states (76 atoms, 3×3×3 k-mesh, 175-point k-mesh for the density of states): 4.9 min on 16 vCPUs (AMD EPYC)."]}}